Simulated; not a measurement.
{"formula": "ZnCO3", "space_group": "R-3c", "property": "point defect", "of": {"defect": "interstitial H"}, "method": {"name": "r²SCAN supercell at one k-point, searched from several starting structures in PBEsol, corrected for its size, and set against HSE06's band edges", "program": "VASP 6.6.1, with our DFT code for the band edges and the permittivity, and pydefect 0.10.1 for the correction", "known_error": "Hydrogen's levels were 0.07 eV from measured ones on average in eight semiconductors, though in wide gaps it came out deep where a shallow state is also seen; formation energies were 0.5 eV off for Schottky and Frenkel pairs, nearly all in halides, and a like calculation of neutral oxygen vacancies was 0.8 eV off."}, "notes": ["Charges from +1 to −1 were calculated, in a supercell of 110 atoms whose images lie 10.3 Å apart. There, at one mean-value k-point, away from Γ, VASP relaxed nine defect structures with PBEsol, and then, with r²SCAN, the best at each charge that the defect held. A relaxation stops, often at its first step in the second functional, once it is predicted to gain under 4 meV more in the first or 8 meV in the second, and that gain is counted. One that runs out of steps may have up to 50 meV left. The size correction (after Kumagai and Oba) uses a static permittivity of 8.9 to 10.1 by axis.", "Only its likeliest places were calculated, so a lower one may have been missed. Only the nearest neighbours are listed, so longer bonds may be left out. HSE06 often makes so wide a gap too narrow, by a few tenths of an eV or, in the widest, by over 2 eV, so levels may lie further from one edge or both than is given, and one just inside the true gap may be missed. The edges' error also passes into the formation energies of charged states, and of those with a shallow or localised carrier.", "The remaining notes are on the crystal's structure and ground state.", "The gap in r²SCAN is typically 20 to 30% too narrow, by our tests."], "caution": "The crystal's structure or ground state is in some doubt; see the notes after the results.", "values": {"host_band_gap_eV": 5.83, "stable_charges": [1, -1], "transition_levels": [{"charges": "+1/-1", "above_valence_band_eV": 3.23, "below_conduction_band_eV": 2.6}], "formation_energy_with_fermi_level_at_valence_band_top_eV": {"+1": -1.12, "-1": 5.33}, "formation_energy_with_fermi_level_in_mid_gap_eV": 1.79, "growth_for_these_energies": {"favours_the_defect": "most", "chemical_potentials_from_elements_at_0_K_eV": {"H": -0.71}, "in_equilibrium_with": ["H₂ gas at 1000 K and 1 bar"]}}, "structure": {"cell": {"a": 4.65, "c": 14.959}, "sites": [["Zn", "6b", 0, 0, 0], ["C", "6a", 0, 0, 0.25], ["O", "18e", 0.2763, 0, 0.25]], "relaxed_in": "r²SCAN", "starting_structure": "a measured one from the Crystallography Open Database"}, "ground_state": {"method": "r²SCAN", "program": "our DFT code", "energy_above_hull_meV_per_atom": 0, "magnetic_order": "none"}, "notes_on_the_results": {"notes": ["Aligned by the mean electrostatic potential, HSE06's valence-band top lies 0.97 eV below r²SCAN's, and its conduction-band bottom 0.48 eV above r²SCAN's, whose gap is 4.37 eV with the supercell's settings. Unless it is said below, a deep level stays put while those edges move, so its depth changes by that edge's shift.", "The level (+1/−1) takes more than one electron at once (negative U), and there the charge 0 lies 1.27 eV higher.", "At a charge of +1, it has 1 O at 1.09 Å. At a charge of −1, it has 1 C at 1.08 Å.", "With the Fermi level at the valence-band top, the formation energy is 3.37 eV at a charge of 0. By these runs that charge is never stable.", "H₂ is taken as no richer than at 1000 K and 1 bar, and all else is at 0 K. Steam and hydrogen's other gaseous compounds are counted only as solids at 0 K, so in a crystal that hydrogen reduces easily the true formation energy is higher. With the Fermi level less than 1.12 eV above the valence-band top, or less than 0.50 eV below the conduction-band bottom, its energy is below zero, so it would form until it had pushed the Fermi level back.", "The remaining notes are on the crystal's structure and ground state.", "Learned potentials relaxed some other structures of this formula and put them higher, and DFT didn't calculate them, so one may still be lower."]}, "run_times": {"this_property": ["Our DFT code, r²SCAN single point (10 atoms, 100 k-points): 6 s on 4 vCPUs (AMD EPYC).", "Our DFT code, HSE06 single point with band energies (10 atoms, 4×4×4 k-mesh, bands at 2 k-points): 12 s on 16 vCPUs (AMD EPYC).", "Our DFT code, r²SCAN single point with band energies (10 atoms, 200 k-points, bands at 4 k-points): 6 s on 4 vCPUs (AMD EPYC).", "Our DFT code, r²SCAN DFPT Γ-point phonons, permittivity and Born charges with their ground state (10 atoms, 100 k-points, further k-points of its own for the field's response): 12 s on 16 vCPUs (AMD EPYC).", "pydefect, finite-size charge corrections, 9 runs: 2 s each on 4 vCPUs (AMD EPYC), summing to 18 s.", "Its runs, timed or not, include those on the perfect crystal, and any on an element, but not those behind its hull of competing phases."]}}